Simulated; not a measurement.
{"material": "Ru in Ag", "family": "solutes and stacking faults in silver and gold", "design": {"metal": "Ag", "solute": "Ru"}, "subject": "A solute's effect on the intrinsic stacking fault of an fcc metal", "method": "The DFT code: r²SCAN with PAW at 420 eV and Gaussian smearing of 0.2 eV, extrapolated to none. Periodic stacks of six close-packed layers of four atoms, with and without an intrinsic fault, have their atoms relaxed in a fixed cell, on a mesh of 15×15×5 k-points, or 17×17×6 in Cu. A solute's volume comes from the stress in a cube of 108 atoms, which the learned potential PET-OMat relaxes first. It has 6×6×6 k-points, or 3×3×3 where a solute off centre leaves too little symmetry, which moved three solutes' volumes by 0.3 to 0.8 Å³. Solutes from Ti to Co, Nb to Ru and Ta to Os are given a starting spin. If PET-OMat finds that a rattle lowers any stack with the solute, all four start from its rattled minima. Those stacks, and the ones with spin in Ag or Au, have 11×11×4 k-points, or 13×13×5 in Cu.", "check_against_measurements": {"summary": "Six pure metals' faults were compared with the medians of electron microscopy's values (among them Cockayne 1971, Stobbs 1971, Jenkins 1972, Carter 1977, Mills 1989 and Balk 2001), and the ratio between two of them was about 30% off. Five solutes' slopes were 1.6 mJ/m² off for each at.%, against 2.7 for predicting no change: Sn in Ag (Ruff 1967), and in Cu, where ours were all steeper, Al (Carter 1977 and others), Mn (Phil. Mag. A 56, 161, 1987), Zn (Howie 1961) and Ge (J. Phys. Soc. Japan 18 Suppl. II, 118, 1963), the last two being single alloys of 8 to 10 at.% that we set against other studies' pure Cu. A sixth, Mg in Al (Kritzinger 1967), whose measured change is within its own error, was missed by 36. Those slopes took the pure metal as the zero. After tests in thicker stacks the third layer replaced it, and the same five are then 0.95 mJ/m² off, which is no fresh test. Differences between solutes were tested only within Cu, while nothing checks a solute in Au or the added volume.", "properties": {"slope of the stacking-fault energy": {"bar": "missed, with an error of 1.6 mJ/m² on five solutes in Cu and Ag, which is just at the bar and beats the 2.7 of predicting no change, though counting an imprecise measurement in Al would make both about 15, and the slope's zero has since been changed", "least_change_taken_as_resolved": "2.4 mJ/m² per at.%"}}}, "limits": "All is at 0 K. The solute takes the place of a metal atom and lies at random, so it doesn't gather at the fault, and whether it would dissolve or precipitate isn't tested. Each solute has six images of itself two bond lengths away in its layer, with their spins parallel. The third layer is the slope's zero, which leaves out whatever the solute does from afar, as by swelling the lattice. For six solutes in Cu, five of them picked since their third layer lay far from the pure metal's value, stacks of twelve layers gave slopes within 1.0 mJ/m² of these with their own farthest layer as the zero, and within 2.6 with the pure metal as the zero. All four slopes that were checked in Cu were 0.4 to 1.2 mJ/m² too negative, so the sign of a slope smaller than that is unsure. A solute with spin starts from one state in each cell, and no lower one is sought. In the DFT code, another start lowered the unrelaxed stack with the solute beside the fault by 0.04 to 0.06 eV for Ti in Ag, by 0.02 for V in Au, and by under 0.01 for six other pairs. There 0.01 eV is 0.4 mJ/m² in the slope, so the sign of Ti's in Ag is unsure.", "values": [{"property": "volume that one dissolved atom adds", "value": -2.794, "unit": "Å³"}, {"property": "stacking-fault energy of the pure metal", "value": 18.212, "unit": "mJ/m²"}, {"property": "slope of the stacking-fault energy", "value": 5.154, "unit": "mJ/m² per at.%"}], "report": "Ag is fcc here, with a = 4.105 Å and a bulk modulus of 102 GPa.\nIn the grain, Ru (in place of one Ag, 12 neighbours at 2.88 Å and the next at 4.11, +1.6 µB) changes the volume by -2.79 Å³, or -16% of one Ag atom's. The learned potential PET-OMat relaxed that cell, and r²SCAN relaxed it further.\nAt 0 K, the intrinsic stacking fault of pure Ag costs 18.2 mJ/m². With Ru as a quarter of the first, second or third layer from the fault, it costs 90.8, 34.9 or 30.6. In so thin a stack the solute's images can shift all three alike, so the third is taken as the zero. A random solution has the first two's differences from it on both sides of the fault, so each at.% changes the fault's energy by +5.15 mJ/m².\nRu started with a spin, and keeps 1.6 µB with no fault, and 1.5, 1.6 and 1.6 µB with one.", "cells": [{"cell": "clean grain", "dft_version": "0.2.0", "k_mesh": [6, 6, 6], "energy_eV": -821225.5032094361, "stress_GPa": [[0.0319, -0.0, 0.0], [-0.0, 0.0319, -0.0], [0.0, -0.0, 0.0319]], "total_site_moment_bohr_magnetons": 0.0, "start_made_by": "the ideal lattice", "start_angstrom": {"symbols": ["Ag", "Ag", "Ag", "Ag", "Ag", "Ag", "Ag", "Ag", "Ag", "Ag", "Ag", "Ag", "Ag", "Ag", "Ag", "Ag", "Ag", "Ag", "Ag", "Ag", "Ag", "Ag", "Ag", "Ag", "Ag", "Ag", "Ag", "Ag", "Ag", "Ag", "Ag", "Ag", "Ag", "Ag", "Ag", "Ag", "Ag", "Ag", "Ag", "Ag", "Ag", "Ag", "Ag", "Ag", "Ag", "Ag", "Ag", "Ag", "Ag", "Ag", "Ag", "Ag", "Ag", "Ag", "Ag", "Ag", "Ag", "Ag", "Ag", "Ag", "Ag", "Ag", "Ag", "Ag", "Ag", "Ag", "Ag", "Ag", "Ag", "Ag", "Ag", "Ag", "Ag", "Ag", "Ag", "Ag", "Ag", "Ag", "Ag", "Ag", "Ag", "Ag", "Ag", "Ag", "Ag", "Ag", "Ag", "Ag", "Ag", "Ag", "Ag", "Ag", "Ag", "Ag", "Ag", "Ag", "Ag", "Ag", "Ag", "Ag", "Ag", "Ag", "Ag", "Ag", "Ag", "Ag", "Ag", "Ag"], "cell": [[12.3144, 0.0, 0.0], [0.0, 12.3144, 0.0], [0.0, 0.0, 12.3144]], "positions": [[0.0, 0.0, 0.0], [0.0, 2.0524, 2.0524], [2.0524, 0.0, 2.0524], [2.0524, 2.0524, 0.0], [0.0, 0.0, 4.1048], [0.0, 2.0524, 6.1572], [2.0524, 0.0, 6.1572], [2.0524, 2.0524, 4.1048], [0.0, 0.0, 8.2096], [0.0, 2.0524, 10.262], [2.0524, 0.0, 10.262], [2.0524, 2.0524, 8.2096], [0.0, 4.1048, 0.0], [0.0, 6.1572, 2.0524], [2.0524, 4.1048, 2.0524], [2.0524, 6.1572, 0.0], [0.0, 4.1048, 4.1048], [0.0, 6.1572, 6.1572], [2.0524, 4.1048, 6.1572], [2.0524, 6.1572, 4.1048], [0.0, 4.1048, 8.2096], [0.0, 6.1572, 10.262], [2.0524, 4.1048, 10.262], [2.0524, 6.1572, 8.2096], [0.0, 8.2096, 0.0], [0.0, 10.262, 2.0524], [2.0524, 8.2096, 2.0524], [2.0524, 10.262, 0.0], [0.0, 8.2096, 4.1048], [0.0, 10.262, 6.1572], [2.0524, 8.2096, 6.1572], [2.0524, 10.262, 4.1048], [0.0, 8.2096, 8.2096], [0.0, 10.262, 10.262], [2.0524, 8.2096, 10.262], [2.0524, 10.262, 8.2096], [4.1048, 0.0, 0.0], [4.1048, 2.0524, 2.0524], [6.1572, 0.0, 2.0524], [6.1572, 2.0524, 0.0], [4.1048, 0.0, 4.1048], [4.1048, 2.0524, 6.1572], [6.1572, 0.0, 6.1572], [6.1572, 2.0524, 4.1048], [4.1048, 0.0, 8.2096], [4.1048, 2.0524, 10.262], [6.1572, 0.0, 10.262], [6.1572, 2.0524, 8.2096], [4.1048, 4.1048, 0.0], [4.1048, 6.1572, 2.0524], [6.1572, 4.1048, 2.0524], [6.1572, 6.1572, 0.0], [4.1048, 4.1048, 4.1048], [4.1048, 6.1572, 6.1572], [6.1572, 4.1048, 6.1572], [6.1572, 6.1572, 4.1048], [4.1048, 4.1048, 8.2096], [4.1048, 6.1572, 10.262], [6.1572, 4.1048, 10.262], [6.1572, 6.1572, 8.2096], [4.1048, 8.2096, 0.0], [4.1048, 10.262, 2.0524], [6.1572, 8.2096, 2.0524], [6.1572, 10.262, 0.0], [4.1048, 8.2096, 4.1048], [4.1048, 10.262, 6.1572], [6.1572, 8.2096, 6.1572], [6.1572, 10.262, 4.1048], [4.1048, 8.2096, 8.2096], [4.1048, 10.262, 10.262], [6.1572, 8.2096, 10.262], [6.1572, 10.262, 8.2096], [8.2096, 0.0, 0.0], [8.2096, 2.0524, 2.0524], [10.262, 0.0, 2.0524], [10.262, 2.0524, 0.0], [8.2096, 0.0, 4.1048], [8.2096, 2.0524, 6.1572], [10.262, 0.0, 6.1572], [10.262, 2.0524, 4.1048], [8.2096, 0.0, 8.2096], [8.2096, 2.0524, 10.262], [10.262, 0.0, 10.262], [10.262, 2.0524, 8.2096], [8.2096, 4.1048, 0.0], [8.2096, 6.1572, 2.0524], [10.262, 4.1048, 2.0524], [10.262, 6.1572, 0.0], [8.2096, 4.1048, 4.1048], [8.2096, 6.1572, 6.1572], [10.262, 4.1048, 6.1572], [10.262, 6.1572, 4.1048], [8.2096, 4.1048, 8.2096], [8.2096, 6.1572, 10.262], [10.262, 4.1048, 10.262], [10.262, 6.1572, 8.2096], [8.2096, 8.2096, 0.0], [8.2096, 10.262, 2.0524], [10.262, 8.2096, 2.0524], [10.262, 10.262, 0.0], [8.2096, 8.2096, 4.1048], [8.2096, 10.262, 6.1572], [10.262, 8.2096, 6.1572], [10.262, 10.262, 4.1048], [8.2096, 8.2096, 8.2096], [8.2096, 10.262, 10.262], [10.262, 8.2096, 10.262], [10.262, 10.262, 8.2096]]}, "relaxed_by_dft_angstrom": {"symbols": ["Ag", "Ag", "Ag", "Ag", "Ag", "Ag", "Ag", "Ag", "Ag", "Ag", "Ag", "Ag", "Ag", "Ag", "Ag", "Ag", "Ag", "Ag", "Ag", "Ag", "Ag", "Ag", "Ag", "Ag", "Ag", "Ag", "Ag", "Ag", "Ag", "Ag", "Ag", "Ag", "Ag", "Ag", "Ag", "Ag", "Ag", "Ag", "Ag", "Ag", "Ag", "Ag", "Ag", "Ag", "Ag", "Ag", "Ag", "Ag", "Ag", "Ag", "Ag", "Ag", "Ag", "Ag", "Ag", "Ag", "Ag", "Ag", "Ag", "Ag", "Ag", "Ag", "Ag", "Ag", "Ag", "Ag", "Ag", "Ag", "Ag", "Ag", "Ag", "Ag", "Ag", "Ag", "Ag", "Ag", "Ag", "Ag", "Ag", "Ag", "Ag", "Ag", "Ag", "Ag", "Ag", "Ag", "Ag", "Ag", "Ag", "Ag", "Ag", "Ag", "Ag", "Ag", "Ag", "Ag", "Ag", "Ag", "Ag", "Ag", "Ag", "Ag", "Ag", "Ag", "Ag", "Ag", "Ag", "Ag"], "cell": [[12.3144, 0.0, 0.0], [0.0, 12.3144, 0.0], [0.0, 0.0, 12.3144]], "positions": [[0.0, 0.0, 0.0], [0.0, 2.0524, 2.0524], [2.0524, 0.0, 2.0524], [2.0524, 2.0524, 0.0], [0.0, 0.0, 4.1048], [0.0, 2.0524, 6.1572], [2.0524, 0.0, 6.1572], [2.0524, 2.0524, 4.1048], [0.0, 0.0, 8.2096], [0.0, 2.0524, 10.262], [2.0524, 0.0, 10.262], [2.0524, 2.0524, 8.2096], [0.0, 4.1048, 0.0], [0.0, 6.1572, 2.0524], [2.0524, 4.1048, 2.0524], [2.0524, 6.1572, 0.0], [0.0, 4.1048, 4.1048], [0.0, 6.1572, 6.1572], [2.0524, 4.1048, 6.1572], [2.0524, 6.1572, 4.1048], [0.0, 4.1048, 8.2096], [0.0, 6.1572, 10.262], [2.0524, 4.1048, 10.262], [2.0524, 6.1572, 8.2096], [0.0, 8.2096, 0.0], [0.0, 10.262, 2.0524], [2.0524, 8.2096, 2.0524], [2.0524, 10.262, 0.0], [0.0, 8.2096, 4.1048], [0.0, 10.262, 6.1572], [2.0524, 8.2096, 6.1572], [2.0524, 10.262, 4.1048], [0.0, 8.2096, 8.2096], [0.0, 10.262, 10.262], [2.0524, 8.2096, 10.262], [2.0524, 10.262, 8.2096], [4.1048, 0.0, 0.0], [4.1048, 2.0524, 2.0524], [6.1572, 0.0, 2.0524], [6.1572, 2.0524, 0.0], [4.1048, 0.0, 4.1048], [4.1048, 2.0524, 6.1572], [6.1572, 0.0, 6.1572], [6.1572, 2.0524, 4.1048], [4.1048, 0.0, 8.2096], [4.1048, 2.0524, 10.262], [6.1572, 0.0, 10.262], [6.1572, 2.0524, 8.2096], [4.1048, 4.1048, 0.0], [4.1048, 6.1572, 2.0524], [6.1572, 4.1048, 2.0524], [6.1572, 6.1572, 0.0], [4.1048, 4.1048, 4.1048], [4.1048, 6.1572, 6.1572], [6.1572, 4.1048, 6.1572], [6.1572, 6.1572, 4.1048], [4.1048, 4.1048, 8.2096], [4.1048, 6.1572, 10.262], [6.1572, 4.1048, 10.262], [6.1572, 6.1572, 8.2096], [4.1048, 8.2096, 0.0], [4.1048, 10.262, 2.0524], [6.1572, 8.2096, 2.0524], [6.1572, 10.262, 0.0], [4.1048, 8.2096, 4.1048], [4.1048, 10.262, 6.1572], [6.1572, 8.2096, 6.1572], [6.1572, 10.262, 4.1048], [4.1048, 8.2096, 8.2096], [4.1048, 10.262, 10.262], [6.1572, 8.2096, 10.262], [6.1572, 10.262, 8.2096], [8.2096, 0.0, 0.0], [8.2096, 2.0524, 2.0524], [10.262, 0.0, 2.0524], [10.262, 2.0524, 0.0], [8.2096, 0.0, 4.1048], [8.2096, 2.0524, 6.1572], [10.262, 0.0, 6.1572], [10.262, 2.0524, 4.1048], [8.2096, 0.0, 8.2096], [8.2096, 2.0524, 10.262], [10.262, 0.0, 10.262], [10.262, 2.0524, 8.2096], [8.2096, 4.1048, 0.0], [8.2096, 6.1572, 2.0524], [10.262, 4.1048, 2.0524], [10.262, 6.1572, 0.0], [8.2096, 4.1048, 4.1048], [8.2096, 6.1572, 6.1572], [10.262, 4.1048, 6.1572], [10.262, 6.1572, 4.1048], [8.2096, 4.1048, 8.2096], [8.2096, 6.1572, 10.262], [10.262, 4.1048, 10.262], [10.262, 6.1572, 8.2096], [8.2096, 8.2096, 0.0], [8.2096, 10.262, 2.0524], [10.262, 8.2096, 2.0524], [10.262, 10.262, 0.0], [8.2096, 8.2096, 4.1048], [8.2096, 10.262, 6.1572], [10.262, 8.2096, 6.1572], [10.262, 10.262, 4.1048], [8.2096, 8.2096, 8.2096], [8.2096, 10.262, 10.262], [10.262, 8.2096, 10.262], [10.262, 10.262, 8.2096]]}}, {"cell": "grain with one Ru", "site": "in place of one Ag, 12 neighbours at 2.88 Å and the next at 4.11, +1.6 µB", "energy_from_the_grain_eV": 0.0, "dft_version": "0.2.0", "k_mesh": [6, 6, 6], "energy_eV": -819510.3534958112, "stress_GPa": [[0.1848, 0.0, -0.0], [0.0, 0.1848, -0.0], [-0.0, -0.0, 0.1848]], "total_site_moment_bohr_magnetons": 1.57, "start_made_by": "relaxation in the learned potential PET-OMat", "start_angstrom": {"symbols": ["Ru", "Ag", "Ag", "Ag", "Ag", "Ag", "Ag", "Ag", "Ag", "Ag", "Ag", "Ag", "Ag", "Ag", "Ag", "Ag", "Ag", "Ag", "Ag", "Ag", "Ag", "Ag", "Ag", "Ag", "Ag", "Ag", "Ag", "Ag", "Ag", "Ag", "Ag", "Ag", "Ag", "Ag", "Ag", "Ag", "Ag", "Ag", "Ag", "Ag", "Ag", "Ag", "Ag", "Ag", "Ag", "Ag", "Ag", "Ag", "Ag", "Ag", "Ag", "Ag", "Ag", "Ag", "Ag", "Ag", "Ag", "Ag", "Ag", "Ag", "Ag", "Ag", "Ag", "Ag", "Ag", "Ag", "Ag", "Ag", "Ag", "Ag", "Ag", "Ag", "Ag", "Ag", "Ag", "Ag", "Ag", "Ag", "Ag", "Ag", "Ag", "Ag", "Ag", "Ag", "Ag", "Ag", "Ag", "Ag", "Ag", "Ag", "Ag", "Ag", "Ag", "Ag", "Ag", "Ag", "Ag", "Ag", "Ag", "Ag", "Ag", "Ag", "Ag", "Ag", "Ag", "Ag", "Ag", "Ag"], "cell": [[12.3144, 0.0, 0.0], [0.0, 12.3144, 0.0], [0.0, 0.0, 12.3144]], "positions": [[0.001141, 0.002503, 0.005775], [0.001141, 2.029861, 2.033133], [2.028499, 0.002503, 2.033133], [2.028499, 2.029861, 0.005775], [0.001141, 0.002503, 4.112594], [0.001141, 2.053915, 6.162975], [2.052554, 0.002503, 6.162975], [2.04999, 2.051352, 4.107054], [0.001141, 0.002503, 8.213356], [0.001141, 2.029861, 10.292817], [2.028499, 0.002503, 10.292817], [2.04999, 2.051352, 8.218897], [0.001141, 4.109322, 0.005775], [0.001141, 6.159703, 2.057187], [2.04999, 4.103782, 2.054624], [2.052554, 6.159703, 0.005775], [0.001141, 4.097491, 4.100762], [0.001141, 6.159703, 6.162975], [2.050466, 4.105696, 6.162975], [2.050466, 6.159703, 4.108968], [0.001141, 4.097491, 8.225188], [0.001141, 6.159703, 10.268763], [2.04999, 4.103782, 10.271327], [2.050466, 6.159703, 8.216982], [0.001141, 8.210084, 0.005775], [0.001141, 10.289546, 2.033133], [2.04999, 8.215625, 2.054624], [2.028499, 10.289546, 0.005775], [0.001141, 8.221916, 4.100762], [0.001141, 10.265491, 6.162975], [2.050466, 8.21371, 6.162975], [2.04999, 10.268055, 4.107054], [0.001141, 8.221916, 8.225188], [0.001141, 10.289546, 10.292817], [2.04999, 8.215625, 10.271327], [2.04999, 10.268055, 8.218897], [4.10796, 0.002503, 0.005775], [4.10242, 2.051352, 2.054624], [6.158341, 0.002503, 2.057187], [6.158341, 2.053915, 0.005775], [4.096129, 0.002503, 4.100762], [4.104334, 2.051828, 6.162975], [6.158341, 0.002503, 6.162975], [6.158341, 2.051828, 4.108968], [4.096129, 0.002503, 8.225188], [4.10242, 2.051352, 10.271327], [6.158341, 0.002503, 10.268763], [6.158341, 2.051828, 8.216982], [4.096129, 4.097491, 0.005775], [4.104334, 6.159703, 2.055099], [6.158341, 4.105696, 2.055099], [6.158341, 6.159703, 0.005775], [4.103807, 4.105169, 4.108441], [4.104096, 6.159703, 6.162975], [6.158341, 4.105458, 6.162975], [6.158341, 6.159703, 4.108729], [4.103807, 4.105169, 8.21751], [4.104334, 6.159703, 10.270851], [6.158341, 4.105696, 10.270851], [6.158341, 6.159703, 8.217221], [4.096129, 8.221916, 0.005775], [4.10242, 10.268055, 2.054624], [6.158341, 8.21371, 2.055099], [6.158341, 10.265491, 0.005775], [4.103807, 8.214238, 4.108441], [4.104334, 10.267579, 6.162975], [6.158341, 8.213949, 6.162975], [6.158341, 10.267579, 4.108968], [4.103807, 8.214238, 8.21751], [4.10242, 10.268055, 10.271327], [6.158341, 8.21371, 10.270851], [6.158341, 10.267579, 8.216982], [8.208722, 0.002503, 0.005775], [8.214263, 2.051352, 2.054624], [10.288184, 0.002503, 2.033133], [10.288184, 2.029861, 0.005775], [8.220554, 0.002503, 4.100762], [8.212348, 2.051828, 6.162975], [10.264129, 0.002503, 6.162975], [10.266693, 2.051352, 4.107054], [8.220554, 0.002503, 8.225188], [8.214263, 2.051352, 10.271327], [10.288184, 0.002503, 10.292817], [10.266693, 2.051352, 8.218897], [8.220554, 4.097491, 0.005775], [8.212348, 6.159703, 2.055099], [10.266693, 4.103782, 2.054624], [10.264129, 6.159703, 0.005775], [8.212876, 4.105169, 4.108441], [8.212587, 6.159703, 6.162975], [10.266217, 4.105696, 6.162975], [10.266217, 6.159703, 4.108968], [8.212876, 4.105169, 8.21751], [8.212348, 6.159703, 10.270851], [10.266693, 4.103782, 10.271327], [10.266217, 6.159703, 8.216982], [8.220554, 8.221916, 0.005775], [8.214263, 10.268055, 2.054624], [10.266693, 8.215625, 2.054624], [10.288184, 10.289546, 0.005775], [8.212876, 8.214238, 4.108441], [8.212348, 10.267579, 6.162975], [10.266217, 8.21371, 6.162975], [10.266693, 10.268055, 4.107054], [8.212876, 8.214238, 8.21751], [8.214263, 10.268055, 10.271327], [10.266693, 8.215625, 10.271327], [10.266693, 10.268055, 8.218897]]}, "relaxed_by_dft_angstrom": {"symbols": ["Ru", "Ag", "Ag", "Ag", "Ag", "Ag", "Ag", "Ag", "Ag", "Ag", "Ag", "Ag", "Ag", "Ag", "Ag", "Ag", "Ag", "Ag", "Ag", "Ag", "Ag", "Ag", "Ag", "Ag", "Ag", "Ag", "Ag", "Ag", "Ag", "Ag", "Ag", "Ag", "Ag", "Ag", "Ag", "Ag", "Ag", "Ag", "Ag", "Ag", "Ag", "Ag", "Ag", "Ag", "Ag", "Ag", "Ag", "Ag", "Ag", "Ag", "Ag", "Ag", "Ag", "Ag", "Ag", "Ag", "Ag", "Ag", "Ag", "Ag", "Ag", "Ag", "Ag", "Ag", "Ag", "Ag", "Ag", "Ag", "Ag", "Ag", "Ag", "Ag", "Ag", "Ag", "Ag", "Ag", "Ag", "Ag", "Ag", "Ag", "Ag", "Ag", "Ag", "Ag", "Ag", "Ag", "Ag", "Ag", "Ag", "Ag", "Ag", "Ag", "Ag", "Ag", "Ag", "Ag", "Ag", "Ag", "Ag", "Ag", "Ag", "Ag", "Ag", "Ag", "Ag", "Ag", "Ag", "Ag"], "cell": [[12.3144, 0.0, 0.0], [0.0, 12.3144, 0.0], [0.0, 0.0, 12.3144]], "positions": [[0.001141, 0.002503, 0.005775], [0.001141, 2.037752, 2.041024], [2.03639, 0.002503, 2.041024], [2.03639, 2.037752, 0.005775], [0.001141, 0.002503, 4.113855], [0.001141, 2.055384, 6.162975], [2.054022, 0.002503, 6.162975], [2.050792, 2.052154, 4.107599], [0.001141, 0.002503, 8.212095], [0.001141, 2.037752, 10.284926], [2.03639, 0.002503, 10.284926], [2.050792, 2.052154, 8.218351], [0.001141, 4.110583, 0.005775], [0.001141, 6.159703, 2.058656], [2.050792, 4.104327, 2.055426], [2.054022, 6.159703, 0.005775], [0.001141, 4.100846, 4.104118], [0.001141, 6.159703, 6.162975], [2.05182, 4.106274, 6.162975], [2.05182, 6.159703, 4.109546], [0.001141, 4.100846, 8.221833], [0.001141, 6.159703, 10.267294], [2.050792, 4.104327, 10.270524], [2.05182, 6.159703, 8.216404], [0.001141, 8.208824, 0.005775], [0.001141, 10.281654, 2.041024], [2.050792, 8.21508, 2.055426], [2.03639, 10.281654, 0.005775], [0.001141, 8.218561, 4.104118], [0.001141, 10.264023, 6.162975], [2.05182, 8.213132, 6.162975], [2.050792, 10.267253, 4.107599], [0.001141, 8.218561, 8.221833], [0.001141, 10.281654, 10.284926], [2.050792, 8.21508, 10.270524], [2.050792, 10.267253, 8.218351], [4.109221, 0.002503, 0.005775], [4.102965, 2.052154, 2.055426], [6.158341, 0.002503, 2.058656], [6.158341, 2.055384, 0.005775], [4.099484, 0.002503, 4.104118], [4.104912, 2.053182, 6.162975], [6.158341, 0.002503, 6.162975], [6.158341, 2.053182, 4.109546], [4.099484, 0.002503, 8.221833], [4.102965, 2.052154, 10.270524], [6.158341, 0.002503, 10.267294], [6.158341, 2.053182, 8.216404], [4.099484, 4.100846, 0.005775], [4.104912, 6.159703, 2.056454], [6.158341, 4.106274, 2.056454], [6.158341, 6.159703, 0.005775], [4.104436, 4.105798, 4.109069], [4.10498, 6.159703, 6.162975], [6.158341, 4.106342, 6.162975], [6.158341, 6.159703, 4.109614], [4.104436, 4.105798, 8.216881], [4.104912, 6.159703, 10.269496], [6.158341, 4.106274, 10.269496], [6.158341, 6.159703, 8.216336], [4.099484, 8.218561, 0.005775], [4.102965, 10.267253, 2.055426], [6.158341, 8.213132, 2.056454], [6.158341, 10.264023, 0.005775], [4.104436, 8.213609, 4.109069], [4.104912, 10.266225, 6.162975], [6.158341, 8.213064, 6.162975], [6.158341, 10.266225, 4.109546], [4.104436, 8.213609, 8.216881], [4.102965, 10.267253, 10.270524], [6.158341, 8.213132, 10.269496], [6.158341, 10.266225, 8.216404], [8.207462, 0.002503, 0.005775], [8.213718, 2.052154, 2.055426], [10.280292, 0.002503, 2.041024], [10.280292, 2.037752, 0.005775], [8.217199, 0.002503, 4.104118], [8.21177, 2.053182, 6.162975], [10.262661, 0.002503, 6.162975], [10.265891, 2.052154, 4.107599], [8.217199, 0.002503, 8.221833], [8.213718, 2.052154, 10.270524], [10.280292, 0.002503, 10.284926], [10.265891, 2.052154, 8.218351], [8.217199, 4.100846, 0.005775], [8.21177, 6.159703, 2.056454], [10.265891, 4.104327, 2.055426], [10.262661, 6.159703, 0.005775], [8.212247, 4.105798, 4.109069], [8.211702, 6.159703, 6.162975], [10.264863, 4.106274, 6.162975], [10.264863, 6.159703, 4.109546], [8.212247, 4.105798, 8.216881], [8.21177, 6.159703, 10.269496], [10.265891, 4.104327, 10.270524], [10.264863, 6.159703, 8.216404], [8.217199, 8.218561, 0.005775], [8.213718, 10.267253, 2.055426], [10.265891, 8.21508, 2.055426], [10.280292, 10.281654, 0.005775], [8.212247, 8.213609, 4.109069], [8.21177, 10.266225, 6.162975], [10.264863, 8.213132, 6.162975], [10.265891, 10.267253, 4.107599], [8.212247, 8.213609, 8.216881], [8.213718, 10.267253, 10.270524], [10.265891, 8.21508, 10.270524], [10.265891, 10.267253, 8.218351]]}}, {"cell": "close-packed stack, pure, with no fault", "dft_version": "0.2.0", "k_mesh": [15, 15, 5], "energy_eV": -182494.56517566176, "stress_GPa": [[0.1023, 0.0, 0.0], [0.0, 0.1023, 0.0], [0.0, 0.0, -0.0302]], "total_site_moment_bohr_magnetons": 0.0, "start_made_by": "the ideal lattice", "start_angstrom": {"symbols": ["Ag", "Ag", "Ag", "Ag", "Ag", "Ag", "Ag", "Ag", "Ag", "Ag", "Ag", "Ag", "Ag", "Ag", "Ag", "Ag", "Ag", "Ag", "Ag", "Ag", "Ag", "Ag", "Ag", "Ag"], "cell": [[5.805347, -0.0, 0.0], [2.902673, 5.027578, 0.0], [0.0, 0.0, 14.220137]], "positions": [[0.0, 0.0, 0.0], [1.451337, 2.513789, 0.0], [2.902673, -0.0, 0.0], [4.35401, 2.513789, 0.0], [1.451337, 0.83793, 2.370023], [2.902673, 3.351718, 2.370023], [4.35401, 0.83793, 2.370023], [5.805347, 3.351718, 2.370023], [2.902673, 1.675859, 4.740046], [4.35401, 4.189648, 4.740046], [5.805347, 1.675859, 4.740046], [7.256683, 4.189648, 4.740046], [4.35401, 2.513789, 7.110069], [2.902673, 0.0, 7.110069], [1.451337, 2.513789, 7.110069], [-0.0, 0.0, 7.110069], [5.805347, 3.351718, 9.480091], [4.35401, 0.83793, 9.480091], [2.902673, 3.351718, 9.480091], [1.451337, 0.83793, 9.480091], [7.256683, 4.189648, 11.850114], [5.805347, 1.675859, 11.850114], [4.35401, 4.189648, 11.850114], [2.902673, 1.675859, 11.850114]]}, "relaxed_by_dft_angstrom": {"symbols": ["Ag", "Ag", "Ag", "Ag", "Ag", "Ag", "Ag", "Ag", "Ag", "Ag", "Ag", "Ag", "Ag", "Ag", "Ag", "Ag", "Ag", "Ag", "Ag", "Ag", "Ag", "Ag", "Ag", "Ag"], "cell": [[5.805347, 0.0, 0.0], [2.902673, 5.027578, 0.0], [0.0, 0.0, 14.220137]], "positions": [[-0.0, -0.0, 0.0], [1.451336, 2.513789, 0.0], [2.902674, -0.0, 0.0], [4.35401, 2.513789, 0.0], [1.451337, 0.837929, 2.370023], [2.902673, 3.351718, 2.370023], [4.35401, 0.837929, 2.370023], [5.805347, 3.351718, 2.370023], [2.902673, 1.675859, 4.740046], [4.35401, 4.189648, 4.740046], [5.805347, 1.675859, 4.740046], [7.256683, 4.189648, 4.740046], [4.35401, 2.513789, 7.110069], [2.902674, -0.0, 7.110069], [1.451336, 2.513789, 7.110069], [-0.0, -0.0, 7.110069], [5.805347, 3.351718, 9.480091], [4.35401, 0.837929, 9.480091], [2.902673, 3.351718, 9.480091], [1.451337, 0.837929, 9.480091], [7.256683, 4.189648, 11.850114], [5.805347, 1.675859, 11.850114], [4.35401, 4.189648, 11.850114], [2.902673, 1.675859, 11.850114]]}}, {"cell": "close-packed stack, pure, with a fault", "dft_version": "0.2.0", "k_mesh": [15, 15, 5], "energy_eV": -182494.53199913597, "stress_GPa": [[0.1084, -0.0008, 0.0215], [-0.0008, 0.1075, -0.0124], [0.0215, -0.0124, -0.2204]], "total_site_moment_bohr_magnetons": 0.0, "start_made_by": "the ideal lattice", "start_angstrom": {"symbols": ["Ag", "Ag", "Ag", "Ag", "Ag", "Ag", "Ag", "Ag", "Ag", "Ag", "Ag", "Ag", "Ag", "Ag", "Ag", "Ag", "Ag", "Ag", "Ag", "Ag", "Ag", "Ag", "Ag", "Ag"], "cell": [[5.805347, -0.0, 0.0], [2.902673, 5.027578, 0.0], [-1.451337, 0.83793, 14.220137]], "positions": [[0.0, 0.0, 0.0], [1.451337, 2.513789, 0.0], [2.902673, -0.0, 0.0], [4.35401, 2.513789, 0.0], [1.451337, 0.83793, 2.370023], [2.902673, 3.351718, 2.370023], [4.35401, 0.83793, 2.370023], [5.805347, 3.351718, 2.370023], [2.902673, 1.675859, 4.740046], [4.35401, 4.189648, 4.740046], [5.805347, 1.675859, 4.740046], [7.256683, 4.189648, 4.740046], [4.35401, 2.513789, 7.110069], [5.805347, 5.027578, 7.110069], [1.451337, 2.513789, 7.110069], [2.902673, 5.027578, 7.110069], [5.805347, 3.351718, 9.480091], [4.35401, 0.83793, 9.480091], [2.902673, 3.351718, 9.480091], [1.451337, 0.83793, 9.480091], [1.451337, 4.189648, 11.850114], [0.0, 1.675859, 11.850114], [4.35401, 4.189648, 11.850114], [2.902673, 1.675859, 11.850114]]}, "relaxed_by_dft_angstrom": {"symbols": ["Ag", "Ag", "Ag", "Ag", "Ag", "Ag", "Ag", "Ag", "Ag", "Ag", "Ag", "Ag", "Ag", "Ag", "Ag", "Ag", "Ag", "Ag", "Ag", "Ag", "Ag", "Ag", "Ag", "Ag"], "cell": [[5.805347, 0.0, 0.0], [2.902673, 5.027578, 0.0], [-1.451337, 0.83793, 14.220137]], "positions": [[-0.00011, 6.3e-05, 0.003446], [1.451227, 2.513852, 0.003446], [2.902564, 6.3e-05, 0.003446], [4.3539, 2.513852, 0.003446], [1.451288, 0.837958, 2.375123], [2.902624, 3.351747, 2.375123], [4.353961, 0.837958, 2.375123], [5.805298, 3.351747, 2.375123], [2.902654, 1.67587, 4.741737], [4.353991, 4.189659, 4.741737], [5.805328, 1.67587, 4.741737], [7.256664, 4.189659, 4.741737], [4.354029, 2.513778, 7.108378], [5.805366, 5.027567, 7.108378], [1.451356, 2.513778, 7.108378], [2.902692, 5.027567, 7.108378], [5.805396, 3.35169, 9.474992], [4.354059, 0.837901, 9.474992], [2.902722, 3.35169, 9.474992], [1.451386, 0.837901, 9.474992], [1.451446, 4.189585, 11.846668], [0.00011, 1.675796, 11.846668], [4.35412, 4.189585, 11.846668], [2.902783, 1.675796, 11.846668]]}}, {"cell": "close-packed stack, one Ru, with no fault", "dft_version": "0.2.0", "k_mesh": [11, 11, 4], "energy_eV": -180779.39002765555, "stress_GPa": [[-0.1271, 0.0, -0.0], [0.0, -0.1271, -0.0], [-0.0, -0.0, 0.1439]], "total_site_moment_bohr_magnetons": 1.54, "start_made_by": "the ideal lattice", "start_angstrom": {"symbols": ["Ru", "Ag", "Ag", "Ag", "Ag", "Ag", "Ag", "Ag", "Ag", "Ag", "Ag", "Ag", "Ag", "Ag", "Ag", "Ag", "Ag", "Ag", "Ag", "Ag", "Ag", "Ag", "Ag", "Ag"], "cell": [[5.792619, -0.0, 0.0], [2.896309, 5.016555, 0.0], [0.0, 0.0, 14.18896]], "positions": [[0.0, 0.0, 0.0], [1.448155, 2.508277, 0.0], [2.896309, -0.0, 0.0], [4.344464, 2.508277, 0.0], [1.448155, 0.836092, 2.364827], [2.896309, 3.34437, 2.364827], [4.344464, 0.836092, 2.364827], [5.792619, 3.34437, 2.364827], [2.896309, 1.672185, 4.729653], [4.344464, 4.180462, 4.729653], [5.792619, 1.672185, 4.729653], [7.240773, 4.180462, 4.729653], [4.344464, 2.508277, 7.09448], [2.896309, 0.0, 7.09448], [1.448155, 2.508277, 7.09448], [-0.0, 0.0, 7.09448], [5.792619, 3.34437, 9.459307], [4.344464, 0.836092, 9.459307], [2.896309, 3.34437, 9.459307], [1.448155, 0.836092, 9.459307], [7.240773, 4.180462, 11.824134], [5.792619, 1.672185, 11.824134], [4.344464, 4.180462, 11.824134], [2.896309, 1.672185, 11.824134]]}, "relaxed_by_dft_angstrom": {"symbols": ["Ru", "Ag", "Ag", "Ag", "Ag", "Ag", "Ag", "Ag", "Ag", "Ag", "Ag", "Ag", "Ag", "Ag", "Ag", "Ag", "Ag", "Ag", "Ag", "Ag", "Ag", "Ag", "Ag", "Ag"], "cell": [[5.792619, 0.0, 0.0], [2.896309, 5.016555, 0.0], [0.0, 0.0, 14.18896]], "positions": [[0.0, -0.0, 0.0], [1.448155, 2.508277, 0.0], [2.89631, -0.0, 0.0], [4.344464, 2.508277, 0.0], [1.439014, 0.830815, 2.338261], [2.896309, 3.354924, 2.338261], [4.353605, 0.830815, 2.338261], [5.792619, 3.34437, 2.367213], [2.896309, 1.672185, 4.707224], [4.344111, 4.180666, 4.723747], [5.792619, 1.671777, 4.723747], [7.241126, 4.180666, 4.723747], [4.344464, 2.508277, 7.09448], [2.89631, -0.0, 7.09448], [1.448155, 2.508277, 7.09448], [0.0, -0.0, 7.09448], [5.792619, 3.34437, 9.481736], [4.344817, 0.835889, 9.465214], [2.896309, 3.344777, 9.465214], [1.447802, 0.835889, 9.465214], [7.249914, 4.18574, 11.850699], [5.792619, 1.66163, 11.850699], [4.335323, 4.18574, 11.850699], [2.896309, 1.672185, 11.821747]]}}, {"cell": "close-packed stack, one Ru in layer 1 from a fault", "dft_version": "0.2.0", "k_mesh": [11, 11, 4], "energy_eV": -180779.2253764837, "stress_GPa": [[0.0896, 0.0182, -0.0607], [0.0182, 0.1107, 0.035], [-0.0607, 0.035, -0.0244]], "total_site_moment_bohr_magnetons": 1.46, "start_made_by": "the ideal lattice", "start_angstrom": {"symbols": ["Ru", "Ag", "Ag", "Ag", "Ag", "Ag", "Ag", "Ag", "Ag", "Ag", "Ag", "Ag", "Ag", "Ag", "Ag", "Ag", "Ag", "Ag", "Ag", "Ag", "Ag", "Ag", "Ag", "Ag"], "cell": [[5.792619, -0.0, 0.0], [2.896309, 5.016555, 0.0], [-1.448155, 0.836092, 14.18896]], "positions": [[0.0, 0.0, 0.0], [1.448155, 2.508277, 0.0], [2.896309, -0.0, 0.0], [4.344464, 2.508277, 0.0], [1.448155, 0.836092, 2.364827], [2.896309, 3.34437, 2.364827], [4.344464, 0.836092, 2.364827], [5.792619, 3.34437, 2.364827], [2.896309, 1.672185, 4.729653], [4.344464, 4.180462, 4.729653], [5.792619, 1.672185, 4.729653], [7.240773, 4.180462, 4.729653], [4.344464, 2.508277, 7.09448], [5.792619, 5.016555, 7.09448], [1.448155, 2.508277, 7.09448], [2.896309, 5.016555, 7.09448], [5.792619, 3.34437, 9.459307], [4.344464, 0.836092, 9.459307], [2.896309, 3.34437, 9.459307], [1.448155, 0.836092, 9.459307], [1.448155, 4.180462, 11.824134], [0.0, 1.672185, 11.824134], [4.344464, 4.180462, 11.824134], [2.896309, 1.672185, 11.824134]]}, "relaxed_by_dft_angstrom": {"symbols": ["Ru", "Ag", "Ag", "Ag", "Ag", "Ag", "Ag", "Ag", "Ag", "Ag", "Ag", "Ag", "Ag", "Ag", "Ag", "Ag", "Ag", "Ag", "Ag", "Ag", "Ag", "Ag", "Ag", "Ag"], "cell": [[5.792619, 0.0, 0.0], [2.896309, 5.016555, 0.0], [-1.448155, 0.836092, 14.18896]], "positions": [[0.000724, -0.000418, 0.00296], [1.451906, 2.506112, 0.004067], [2.89648, 0.003998, 0.003441], [4.341087, 2.506131, 0.003441], [1.433774, 0.831048, 2.343424], [2.893487, 3.359346, 2.343424], [4.349577, 0.833141, 2.341848], [5.789883, 3.345949, 2.362179], [2.893704, 1.673689, 4.709565], [4.343687, 4.180911, 4.729074], [5.79007, 1.674122, 4.722112], [7.237821, 4.181701, 4.722112], [4.343884, 2.506421, 7.094388], [5.793936, 5.017985, 7.094388], [1.448291, 2.508199, 7.088022], [2.894714, 5.017476, 7.09355], [5.796415, 3.342178, 9.46409], [4.347018, 0.834618, 9.466637], [2.895189, 3.341686, 9.464036], [1.449919, 0.838404, 9.464036], [1.451237, 4.188811, 11.847613], [-0.005689, 1.66534, 11.847613], [4.347529, 4.178692, 11.830882], [2.912019, 1.663115, 11.846701]]}}, {"cell": "close-packed stack, one Ru in layer 2 from a fault", "dft_version": "0.2.0", "k_mesh": [11, 11, 4], "energy_eV": -180779.32679386484, "stress_GPa": [[-0.1603, -0.0065, -0.1054], [-0.0065, -0.1677, 0.0608], [-0.1054, 0.0608, -0.0897]], "total_site_moment_bohr_magnetons": 1.6, "start_made_by": "the ideal lattice", "start_angstrom": {"symbols": ["Ag", "Ag", "Ag", "Ag", "Ru", "Ag", "Ag", "Ag", "Ag", "Ag", "Ag", "Ag", "Ag", "Ag", "Ag", "Ag", "Ag", "Ag", "Ag", "Ag", "Ag", "Ag", "Ag", "Ag"], "cell": [[5.792619, -0.0, 0.0], [2.896309, 5.016555, 0.0], [-1.448155, 0.836092, 14.18896]], "positions": [[0.0, 0.0, 0.0], [1.448155, 2.508277, 0.0], [2.896309, -0.0, 0.0], [4.344464, 2.508277, 0.0], [1.448155, 0.836092, 2.364827], [2.896309, 3.34437, 2.364827], [4.344464, 0.836092, 2.364827], [5.792619, 3.34437, 2.364827], [2.896309, 1.672185, 4.729653], [4.344464, 4.180462, 4.729653], [5.792619, 1.672185, 4.729653], [7.240773, 4.180462, 4.729653], [4.344464, 2.508277, 7.09448], [5.792619, 5.016555, 7.09448], [1.448155, 2.508277, 7.09448], [2.896309, 5.016555, 7.09448], [5.792619, 3.34437, 9.459307], [4.344464, 0.836092, 9.459307], [2.896309, 3.34437, 9.459307], [1.448155, 0.836092, 9.459307], [1.448155, 4.180462, 11.824134], [0.0, 1.672185, 11.824134], [4.344464, 4.180462, 11.824134], [2.896309, 1.672185, 11.824134]]}, "relaxed_by_dft_angstrom": {"symbols": ["Ag", "Ag", "Ag", "Ag", "Ru", "Ag", "Ag", "Ag", "Ag", "Ag", "Ag", "Ag", "Ag", "Ag", "Ag", "Ag", "Ag", "Ag", "Ag", "Ag", "Ag", "Ag", "Ag", "Ag"], "cell": [[5.792619, 0.0, 0.0], [2.896309, 5.016555, 0.0], [-1.448155, 0.836092, 14.18896]], "positions": [[0.009833, 0.005966, 0.027741], [1.447904, 2.496779, 0.027741], [2.888027, 0.004782, 0.028678], [4.344753, 2.508111, 0.003293], [1.447665, 0.836375, 2.370165], [2.895555, 3.344805, 2.369469], [4.344037, 0.836055, 2.369751], [5.792438, 3.344759, 2.369751], [2.885913, 1.666574, 4.706612], [4.344125, 4.192271, 4.706612], [5.800178, 1.667821, 4.706343], [7.23934, 4.18129, 4.732523], [4.343286, 2.508957, 7.069132], [5.792803, 5.016448, 7.091645], [1.448427, 2.508838, 7.086372], [2.895959, 5.016038, 7.086372], [5.791826, 3.341354, 9.45262], [4.346679, 0.838286, 9.45262], [2.897744, 3.343541, 9.458351], [1.447003, 0.836757, 9.453032], [1.445321, 4.182098, 11.828287], [0.001881, 1.671098, 11.83163], [4.349044, 4.182401, 11.830432], [2.89692, 1.667249, 11.830432]]}}, {"cell": "close-packed stack, one Ru in layer 3 from a fault", "dft_version": "0.2.0", "k_mesh": [11, 11, 4], "energy_eV": -180779.3345075319, "stress_GPa": [[-0.16, -0.0079, -0.108], [-0.0079, -0.1691, 0.0624], [-0.108, 0.0624, -0.0529]], "total_site_moment_bohr_magnetons": 1.58, "start_made_by": "the ideal lattice", "start_angstrom": {"symbols": ["Ag", "Ag", "Ag", "Ag", "Ag", "Ag", "Ag", "Ag", "Ru", "Ag", "Ag", "Ag", "Ag", "Ag", "Ag", "Ag", "Ag", "Ag", "Ag", "Ag", "Ag", "Ag", "Ag", "Ag"], "cell": [[5.792619, -0.0, 0.0], [2.896309, 5.016555, 0.0], [-1.448155, 0.836092, 14.18896]], "positions": [[0.0, 0.0, 0.0], [1.448155, 2.508277, 0.0], [2.896309, -0.0, 0.0], [4.344464, 2.508277, 0.0], [1.448155, 0.836092, 2.364827], [2.896309, 3.34437, 2.364827], [4.344464, 0.836092, 2.364827], [5.792619, 3.34437, 2.364827], [2.896309, 1.672185, 4.729653], [4.344464, 4.180462, 4.729653], [5.792619, 1.672185, 4.729653], [7.240773, 4.180462, 4.729653], [4.344464, 2.508277, 7.09448], [5.792619, 5.016555, 7.09448], [1.448155, 2.508277, 7.09448], [2.896309, 5.016555, 7.09448], [5.792619, 3.34437, 9.459307], [4.344464, 0.836092, 9.459307], [2.896309, 3.34437, 9.459307], [1.448155, 0.836092, 9.459307], [1.448155, 4.180462, 11.824134], [0.0, 1.672185, 11.824134], [4.344464, 4.180462, 11.824134], [2.896309, 1.672185, 11.824134]]}, "relaxed_by_dft_angstrom": {"symbols": ["Ag", "Ag", "Ag", "Ag", "Ag", "Ag", "Ag", "Ag", "Ru", "Ag", "Ag", "Ag", "Ag", "Ag", "Ag", "Ag", "Ag", "Ag", "Ag", "Ag", "Ag", "Ag", "Ag", "Ag"], "cell": [[5.792619, 0.0, 0.0], [2.896309, 5.016555, 0.0], [-1.448155, 0.836092, 14.18896]], "positions": [[0.000619, -0.000357, 0.02829], [1.447183, 2.508838, 0.005735], [2.895823, -0.000688, 0.008687], [4.344816, 2.509043, 0.008687], [1.458312, 0.842117, 2.395177], [2.896171, 3.332561, 2.395177], [4.33592, 0.841026, 2.394694], [5.793264, 3.343997, 2.368333], [2.896255, 1.672216, 4.731113], [4.344308, 4.180553, 4.731609], [5.792374, 1.672211, 4.731086], [7.240628, 4.180661, 4.731086], [4.334101, 2.502118, 7.067807], [5.792771, 5.028609, 7.067807], [1.456256, 2.5036, 7.066808], [2.894948, 5.017341, 7.094409], [5.792342, 3.344529, 9.429543], [4.344874, 0.835856, 9.45513], [2.89602, 3.34428, 9.447495], [1.448088, 0.836387, 9.447495], [1.447586, 4.178577, 11.82222], [0.001348, 1.67362, 11.82222], [4.346253, 4.179429, 11.816025], [2.896404, 1.67213, 11.822972]]}}], "run_times": ["r²SCAN equation of state in the DFT code (1 atoms): 14 s on 16 vCPUs (Intel Xeon).", "vibrations with the learned potential PET-OMat (108 atoms): 63 s on 16 vCPUs (Intel Xeon).", "search for sites, and vibrations, with the learned potential PET-OMat (108 atoms): 109 s on 16 vCPUs (AMD EPYC).", "r²SCAN relaxation, 3 runs (24 to 108 atoms): 33 to 132 s each on 16 vCPUs (AMD EPYC).", "r²SCAN relaxation, 5 runs (24 to 108 atoms): 87 to 600 s each on 60 vCPUs (AMD EPYC).", "search for states of lower symmetry with the learned potential PET-OMat (24 atoms): 16 s on 16 vCPUs (AMD EPYC)."]}